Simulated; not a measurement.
{"formula": "MgSO4·H2O", "space_group": "C2/c", "property": "point defect", "of": {"defect": "interstitial H"}, "method": {"name": "r²SCAN supercell at one k-point, searched from several starting structures in PBEsol, corrected for its size, and set against HSE06's band edges", "program": "VASP 6.6.1, with our DFT code for the band edges and the permittivity, and pydefect 0.10.1 for the correction"}, "notes": ["Charges from +1 to −1 were calculated, in a supercell of 90 atoms whose images lie 10.3 Å apart. There, at one mean-value k-point, away from Γ, VASP relaxed eleven defect structures with PBEsol, and then, with r²SCAN, the best at each charge that the defect held. A relaxation stops, often at its first step in the second functional, once it is predicted to gain under 4 meV more in the first or 8 meV in the second, and that gain is counted. One that runs out of steps may have up to 50 meV left. The size correction (after Kumagai and Oba) uses a static permittivity of 4.5 to 7.8 by axis.", "Only its likeliest places were calculated, so a lower one may have been missed. Only the nearest neighbours are listed, so longer bonds may be left out. HSE06 often makes so wide a gap too narrow, by a few tenths of an eV or, in the widest, by over 2 eV, so levels may lie further from one edge or both than is given, and one just inside the true gap may be missed. The edges' error also passes into the formation energies of charged states, and of those with a shallow or localised carrier.", "The remaining notes are on the crystal's structure and ground state.", "The gap in r²SCAN is typically 20 to 30% too narrow, by our tests."], "values": {"host_band_gap_eV": 7.67, "stable_charges": [1, -1], "transition_levels": [{"charges": "+1/-1", "above_valence_band_eV": 3.99, "below_conduction_band_eV": 3.68}], "formation_energy_with_fermi_level_at_valence_band_top_eV": {"+1": -1.73, "0": 2.77, "-1": 6.25}, "formation_energy_with_fermi_level_in_mid_gap_eV": 2.1, "growth_for_these_energies": {"favours_the_defect": "most", "chemical_potentials_from_elements_at_0_K_eV": {"H": -0.71}, "in_equilibrium_with": ["H₂ gas at 1000 K and 1 bar"]}, "opposite_growth": {"chemical_potentials_from_elements_at_0_K_eV": {"H": -1.17}, "in_equilibrium_with": ["O₂ gas at 1000 K and 1 bar", "solid MgSO₄ from the Materials Project"], "adds_to_formation_energy_eV": 0.46}}, "structure": {"cell": {"a": 6.783, "b": 7.775, "c": 7.507, "beta": 116.09}, "sites": [["Mg", "4c", 0.25, 0.25, 0], ["H", "8f", 0.0875, 0.0439, 0.7057], ["S", "4e", 0, 0.4113, 0.25], ["O", "4e", 0, 0.8812, 0.25], ["O", "8f", 0.0259, 0.3037, 0.1013], ["O", "8f", 0.1972, 0.477, 0.8466]], "relaxed_in": "r²SCAN", "starting_structure": "a measured one from the Crystallography Open Database"}, "ground_state": {"method": "r²SCAN", "program": "our DFT code", "energy_above_hull_meV_per_atom": 0, "magnetic_order": "none"}, "notes_on_the_results": {"notes": ["Aligned by the mean electrostatic potential, HSE06's valence-band top lies 0.86 eV below r²SCAN's, and its conduction-band bottom 0.39 eV above r²SCAN's, whose gap is 6.43 eV with the supercell's settings. Unless it is said below, a deep level stays put while those edges move, so its depth changes by that edge's shift.", "The level (+1/−1) takes more than one electron at once (negative U), and there the charge 0 lies 0.52 eV higher.", "At a charge of +1, it has 1 O at 1.02 Å. At a charge of −1, it has 1 O at 0.97 Å, and one O atom has moved 1.2 Å off its site.", "In r²SCAN the lowest state at a charge of −1 came from the proton's own structure, and lies 0.69 eV below the best from the other starting structures. From +1 to that state the H stays bonded to O, and one S–O bond lengthens from 1.60 to 2.69 Å.", "H is bonded at −1 as it is at +1, so it isn't a hydride there, and the two electrons are on the host.", "H₂ and O₂ are taken as no richer than at 1000 K and 1 bar, and all else is at 0 K. Steam and hydrogen's other gaseous compounds are counted only as solids at 0 K, so in a crystal that hydrogen reduces easily the true formation energy is higher. With the Fermi level less than 1.73 eV above the valence-band top, or less than 1.42 eV below the conduction-band bottom, its energy is below zero, so it would form until it had pushed the Fermi level back."], "on_the_method": {"known_error": "This sort of defect wasn't checked systematically, but donors' levels deeper than 0.1 eV were 0.4 eV from measured ones on average, and anion vacancies' 0.6 eV; formation energies were 0.5 eV off for Schottky and Frenkel pairs, nearly all in halides, and a like calculation of neutral oxygen vacancies was 0.8 eV off."}}, "run_times": {"this_property": ["Our DFT code, r²SCAN single point (18 atoms, 63 k-points): 14 s on 4 vCPUs (Intel Xeon).", "Our DFT code, HSE06 single point (18 atoms, 30 k-points): 28 s on 16 vCPUs (Intel Xeon).", "Our DFT code, r²SCAN single point with band energies (18 atoms, 135 k-points, bands at 4 k-points): 21 s on 4 vCPUs (Intel Xeon).", "Our DFT code, r²SCAN DFPT Γ-point phonons, permittivity and Born charges with their ground state (18 atoms, 63 k-points, further k-points of its own for the field's response): 24 s on 16 vCPUs (AMD EPYC).", "pydefect, finite-size charge corrections, 12 runs: 2 to 4 s each on 4 vCPUs (AMD EPYC), summing to 29 s.", "Its runs, timed or not, include those on the perfect crystal, and any on an element, but not those behind its hull of competing phases."]}}